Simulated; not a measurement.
{"formula": "AlSb", "space_group": "P6_3mc", "property": "refractive index and optical absorption", "method": {"name": "r²SCAN+rVV10 by independent particles, moved to HSE06's gap, without excitons, local fields, phonons or spin–orbit coupling", "program": "dft", "known_error": "In our tests on 54 crystals with direct gaps over 1.2 eV, it missed the refractive index measured below the gap by 3% on average, while Abbe numbers were about a quarter too high, and absorption near the edge was often only half the measured."}, "notes": ["If p, d or f levels of Sb form a band edge, spin–orbit coupling mixes them, which can brighten a weak or forbidden transition, though not one that parity forbids, and can shrink the spread between polarisations.", "The onsets share the error of HSE06's gap. In our tests on 150 semiconductors to which it gave 1 to 4 eV, HSE06 missed the measured gap by 0.3 eV on average, and was up to about 1 eV too narrow in ionic ones.", "The remaining notes are on the crystal's structure and ground state.", "The gap in r²SCAN+rVV10 is typically 20 to 30% too narrow, by our tests.", "With spin–orbit coupling a gap in r²SCAN+rVV10 is usually too narrow, so it needn't be nearer the real one than the gap without."], "caution": "Some of these results are doubtful; see the notes after them.", "structure": {"cell": {"a": 4.34, "c": 7.156}, "sites": [["Al", "2b", "1/3", "2/3", 0], ["Sb", "2b", "1/3", "2/3", 0.3736]], "relaxed_in": "r²SCAN+rVV10", "starting_structure": "a calculated one from the Materials Project"}, "values": {"refractive_index_at_long_wavelengths": 3.14, "electronic_permittivity": 9.86, "refractive_index_at_589_nm": 3.64, "refractive_index_at_589_nm_by_polarisation": {"across c": 3.6, "along c": 3.7}, "birefringence_at_long_wavelengths": 0.059, "birefringence_at_589_nm": 0.094, "abbe_number": null, "onset_of_direct_absorption_at_1_per_μm_eV": 2.43, "onset_above_band_gap_eV": 0.79, "onset_of_direct_absorption_at_10_per_μm_eV": 2.84, "direct_absorption_at_589_nm_per_μm": 0.05, "efficiency_of_an_ideal_solar_cell_0.5_μm_thick_by_direct_absorption_percent": 9.5}, "measured": ["Measured on AlSb (F-43m): electronic permittivity 10.24 (300 K).", "Measured on AlSb (cubic, F-43m): electronic permittivity 10.", "Measured on AlSb (F-43m): refractive index 3.445 (at 1100 nm, 300 K, transmission and reflectance).", "Measured on AlSb (F-43m): refractive index 3.2 (optical region).", "Measured on AlSb (F-43m): refractive index 3.1 (at 10000 nm, 300 K, transmission and reflectance).", "Measured on AlSb (zincblende, F-43m): refractive index 3.4 (300 K).", "Measured on AlSb (F-43m): refractive index 3.18.", "Measured on AlSb (F-43m): refractive index 3.2 (298 K)."], "ground_state": {"method": "r²SCAN+rVV10", "program": "dft", "energy_above_hull_meV_per_atom": 8, "magnetic_order": "none"}, "notes_on_the_results": {"notes": ["Every transition is moved up by 0.24 eV, which makes the least direct gap 1.64 eV, as in HSE06. That is also its band gap.", "The transition across r²SCAN+rVV10's least direct gap, at Γ, is forbidden or nearly so: its Kane energy 2|p|²/m is under 0.01 eV. The first transition at that point whose mean Kane energy is 1 eV or more lies 0.67 eV higher.", "Direct absorption that is under 1 per μm, but can still matter in a thick piece, begins at the least direct gap of 1.64 eV.", "Some polarisation reaches 1 per μm at 2.37 eV, and at 2.52 eV all of them do, a spread of 0.15 eV. By axis, it is first reached at 2.37 eV across c and 2.52 eV along c.", "Up to 9 eV, the mean ε₂, smoothed, has a peak of 33 at 3.9 eV.", "Light of 589 nm lies above the direct gap, so the index there is the real part of a complex one, which we haven't tested and which can change fast with the wavelength. The mean index rises by 0.5664 from 656 to 486 nm, for an Abbe number of 4.7, which doesn't count, since the crystal absorbs at or near those wavelengths.", "Sunlight (AM1.5G) offers 24.3 mA/cm² above the band gap of 1.64 eV, of which a film 500 nm thick on a mirror, with no reflection at its front, absorbs 7.9. With only the radiative loss of a perfect absorber with that gap, a film's efficiency would be 9.5%.", "Spin–orbit coupling, which is left out, narrows the least direct gap by 0.23 eV, and may move the onsets by as much. The absorption at 589 nm could then be much stronger.", "The remaining notes are on the crystal's structure and ground state.", "The crystal lies 8 meV per atom above another structure of this formula, a measured one (COD 9008832) in space group F-43m."]}, "run_times": {"this_property": ["HSE06 single point with band energies (4 atoms, 144 k-points, bands at 1 k-point): 15 s on 16 vCPUs (AMD EPYC).", "r²SCAN+rVV10 single point with independent-particle optics, 2 runs (4 atoms, 196 k-points): 8 s (1 k-point for the optics, 8 empty bands) and 33 s (22 empty bands) on 4 vCPUs (AMD EPYC).", "Together these used 6.7 vCPU-minutes."]}}